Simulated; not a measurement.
{"formula": "La3TeS2", "space_group": "P-3m1", "property": "Bader charges", "method": {"name": "r²SCAN+rVV10, with Bader's analysis of the density", "program": "our DFT code", "known_error": "In our tests on over 100 crystals, our DFT code's and VASP's mean charges of an element differed by 0.01 e in the median, and by about 0.3 e at most, in perchlorates, where our DFT code's match a calculation with all the electrons."}, "notes": ["A Bader charge is not an oxidation state: in a salt it's usually smaller, and in an alloy it also counts how the atoms share the space.", "Our own script averages the atoms' charges, and gives any maximum of the density on a bond between two like atoms of a non-metal or metalloid to those atoms.", "Electrons between the atoms, as in an electride, count as an atom's unless the density has a maximum there.", "The values leave out spin–orbit coupling."], "values": {"mean_charges_e": {"La": 1.53, "Te": -1.39, "S": -1.6}, "mean_basin_volumes_Å3": {"La": 23.4, "Te": 40.4, "S": 28.4}}, "structure": {"cell": {"a": 4.273, "c": 10.578}, "sites": [["La", "1a", 0, 0, 0], ["La", "2d", "1/3", "2/3", 0.3025], ["Te", "1b", 0, 0, 0.5], ["S", "2d", "1/3", "2/3", 0.8458]], "relaxed_in": "r²SCAN+rVV10", "starting_structure": "a calculated one from the Open Quantum Materials Database"}, "ground_state": {"method": "r²SCAN+rVV10", "program": "our DFT code", "energy_above_hull_meV_per_atom": 18, "magnetic_order": "none"}, "run_times": {"this_property": ["Our DFT code, r²SCAN+rVV10 single point with Bader charges (6 atoms, 576 k-points): 19 s on 4 vCPUs (AMD EPYC)."]}}